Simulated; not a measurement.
{"formula": "BaTi6O13", "space_group": "P-1", "property": "relaxed structure and formation energy", "method": {"name": "r²SCAN", "program": "dft", "known_error": "On oxides and halides in our tests, it missed measured formation enthalpies by 0.07 eV per atom and volumes by 1% on average. Its competing phases and elements may have used any of our builds. Put on one zero, their energies agreed within 0.13 meV per atom in nine of ten, but about one magnetic run in fifty ended in another state."}, "notes": ["A learned potential took the relaxation's first steps, and DFT finished it. No distortion of lower symmetry was looked for, except any that an order of spins or orbitals brings, so the crystal may be unstable against one.", "The hull is built from a list of measured and predicted phases of these elements, in the same method. Most of those were relaxed by a learned potential and then loosely by DFT, which in a few left the potential's cell as it was.", "In our tests the cohesive energies of 22 transition metals missed by 0.4 eV per atom on average, and a compound carries its elements' errors in proportion.", "A label such as Ti1 counts that element's sites, in the structure's order.", "The formation energy is relative to bcc Ba, ω-Ti (lower in r²SCAN than its usual form) and O₂ molecules.", "Our list of phases has no other structure of this formula, so none was compared.", "In a wide-gap oxide of Ti, V, Nb, Ta, Mo or W, the gap in r²SCAN is typically 0 to 15% below the measured edge of absorption, by our tests."], "structure": {"cell": {"a": 7.481, "b": 7.538, "c": 9.893, "alpha": 72.44, "beta": 74.54, "gamma": 60.98}, "sites": [["Ba", "2i", 0.1757, 0.0313, 0.1307], ["Ti", "2i", 0.0919, 0.1554, 0.503], ["Ti", "2i", 0.1813, 0.3715, 0.7517], ["Ti", "2i", 0.2548, 0.5079, 0.2793], ["Ti", "2i", 0.2908, 0.5411, 0.9809], ["Ti", "2i", 0.3692, 0.7247, 0.5028], ["Ti", "2i", 0.4218, 0.9164, 0.7682], ["O", "2i", 0.0472, 0.4147, 0.3743], ["O", "2i", 0.0628, 0.6754, 0.1405], ["O", "2i", 0.1017, 0.8739, 0.5995], ["O", "2i", 0.1302, 0.542, 0.8721], ["O", "2i", 0.1909, 0.7115, 0.3767], ["O", "2i", 0.2236, 0.1513, 0.6397], ["O", "2i", 0.2406, 0.8288, 0.8904], ["O", "2i", 0.3317, 0.9899, 0.3875], ["O", "2i", 0.3442, 0.2925, 0.1395], ["O", "2i", 0.3734, 0.1308, 0.853], ["O", "2i", 0.3818, 0.4457, 0.6092], ["O", "2i", 0.4446, 0.5828, 0.117], ["O", "2i", 0.4827, 0.2763, 0.3666]], "relaxed_in": "r²SCAN", "before_relaxation": {"source": "a measured one from the Crystallography Open Database", "space_group": "P-1", "cell": {"a": 7.461, "b": 7.51, "c": 9.852, "alpha": 72.35, "beta": 74.77, "gamma": 61.46}, "sites": [["Ba", "2i", 0.1768, 0.0298, 0.1295], ["Ti", "2i", 0.09, 0.1563, 0.5034], ["Ti", "2i", 0.1806, 0.3714, 0.752], ["Ti", "2i", 0.2567, 0.5047, 0.2786], ["Ti", "2i", 0.2899, 0.5454, 0.9797], ["Ti", "2i", 0.3687, 0.7243, 0.501], ["Ti", "2i", 0.4244, 0.918, 0.7661], ["O", "2i", 0.0455, 0.4162, 0.3739], ["O", "2i", 0.0625, 0.6774, 0.1403], ["O", "2i", 0.1014, 0.8744, 0.6006], ["O", "2i", 0.1295, 0.5435, 0.8724], ["O", "2i", 0.1905, 0.7117, 0.3765], ["O", "2i", 0.2244, 0.1533, 0.6389], ["O", "2i", 0.2402, 0.8319, 0.8887], ["O", "2i", 0.3316, 0.9906, 0.3865], ["O", "2i", 0.3429, 0.2935, 0.1409], ["O", "2i", 0.3743, 0.132, 0.8533], ["O", "2i", 0.3825, 0.4457, 0.6101], ["O", "2i", 0.445, 0.5839, 0.1164], ["O", "2i", 0.4821, 0.2758, 0.3672]]}}, "values": {"formation_energy_eV_per_atom": -3.363, "energy_above_hull_meV_per_atom": 1, "cohesive_energy_eV_per_atom": 6.72, "band_gap_eV": 3.14, "gap_is_direct": false, "least_direct_gap_eV": 3.16, "density_g_per_cm3": 4.56, "volume_Å3_per_atom": 11.51, "magnetic_order": "none", "dimensions_of_bonding": 3, "is_polar": false, "nearest_neighbours_Å": {"Ti–O": 1.8, "Ba–O": 2.81}, "neighbours": {"Ba": "12 O at 2.81 to 3.23 Å [BaO₁₂ anticuboctahedron; 2 more O at 3.80 to 3.84 Å]", "Ti1, Ti2, Ti3, Ti4 and Ti5": "6 O at 1.81 to 2.19 Å [TiO₆ octahedron, uneven bonds, angles 74 to 108°]", "Ti6": "6 O (5 at 1.80 to 2.01 and 1 at 2.32 Å) [TiO₆ octahedron, uneven bonds, angles 81 to 99°]", "O1, O11 and O13": "3 Ti at 1.91 to 2.08 Å", "O2": "3 Ti (1 at 1.95, 1 at 1.99 and 1 at 2.07 Å) and 2 Ba at 3.15 and 3.23 Å", "O3, O5 and O12": "3 Ti at 1.86 to 2.16 Å and 1 Ba at 2.84 to 3.01 Å", "O4": "2 Ti at 1.81 and 1.85 Å (132° apart) and 1 Ba at 2.90 Å", "O6": "3 Ti (1 at 1.86, 1 at 2.01 and 1 at 2.12 Å)", "O7 and O10": "2 Ti at 1.80 to 1.97 Å (105 to 127° apart) and 2 Ba at 2.81 to 3.01 Å", "O8": "3 Ti (1 at 1.90, 1 at 1.92 and 1 at 2.32 Å, the nearest two 98° apart) and 1 Ba at 2.94 Å", "O9": "3 Ti (1 at 1.92, 1 at 1.99 and 1 at 2.19 Å) and 1 Ba at 2.84 Å"}, "shortest_distances_of_other_pairs_Å": {"Ti–Ti": 2.84, "Ba–Ti": 3.57}, "lowest_mixture_of_other_formulas": [{"formula": "Ba2Ti9O20", "space_group": "P-1", "share_of_atoms": 0.775, "formation_energy_eV_per_atom": -3.375, "structure_is_from": "the Materials Project"}, {"formula": "TiO2", "space_group": "I4_1/amd", "share_of_atoms": 0.225, "formation_energy_eV_per_atom": -3.326, "structure_is_from": "the Materials Project"}], "energy_above_that_mixture_meV_per_atom": 1}, "measured": ["Measured at an unlisted temperature: a = 7.461 Å, b = 7.510 Å, c = 9.852 Å, α = 72.35°, β = 74.77° and γ = 61.46° (Crystal Structure Communications 1, 1, 1972; COD 1541875). The relaxed volume is 0.6% larger. In the measured cell, the relaxed fractional coordinates put every atom within 0.03 Å of its measured place.", "Measured: volume 11.44 Å³/atom (diffraction)."], "notes_on_the_results": {"notes": ["Through its 12 O, Ba shares faces with 1 Ba and 4 Ti, edges with 1 Ba and 5 Ti, and corners with 9 Ti. Through its 6 O, each Ti shares faces with 0 to 2 Ba and 0 to 1 Ti, edges with 0 to 2 Ba and 1 to 3 Ti, and corners with 0 to 3 Ba and 5 to 6 Ti (Ti–O–Ti 122 to 140°).", "The TiO₂ in the mixture lies 14 meV per atom below its usual form, which is in space group P4_2/mnm (COD 9001681).", "The relaxed crystal is itself among the listed phases, one from the Materials Project, and the Materials Project or the COD lists a sample in its space group.", "No moments survive from a start with parallel spins.", "The band gap is indirect, from the zone-boundary point k = (0, 0, 0.5) to the zone-boundary point k = (0, 0.5, 0.5). The least direct gap lies at the zone-boundary point k = (0, 0, 0.5). Here k is in the reciprocal axes of the conventional cell."]}, "run_times": {"relaxation_and_ground_state": ["The learned potential PET-MAD, first guess at the structure, which DFT may not use (40 atoms): 18 s on 4 vCPUs (AMD EPYC).", "r²SCAN single point, 2 runs (40 atoms): 20 s (3×3×3 k-mesh, spin-polarised) and 29 s (90 k-points) on 16 vCPUs (Intel Xeon).", "r²SCAN relaxation (40 atoms, 3×3×3 k-mesh, 7 steps): 27 s on 16 vCPUs (AMD EPYC).", "r²SCAN single point with band energies, 3 runs (40 atoms, 3×3×3 k-mesh): from 12 s (bands at 15 k-points) to 40 s (bands at 114 k-points) on 16 vCPUs (AMD EPYC), summing to 71 s.", "Together these used 40 vCPU-minutes."]}}